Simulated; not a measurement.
{"formula": "Ag2Au3F6", "space_group": "R-3c", "property": "electric field gradients and quadrupole couplings", "method": {"name": "r²SCAN", "program": "dft", "known_error": "These runs use's own PAW data, which differ from the ground state's."}, "notes": ["The gradients are for atoms at rest. Vzz is the tensor's principal value of largest size. A coupling is the size of eQVzz/h, for the isotope's tabulated quadrupole moment Q (Stone, IAEA, INDC(NDS)-0833, 2021).", "Spin–orbit coupling is left out, which can move the gradients at and beside Au. In our tests it moved some heavy elements' by next to nothing, and Bi's in Bi₂Se₃ by over half."], "caution": "Some of these results are doubtful; see the notes after them.", "values": {"sites": {"Ag": {"Vzz_1e21_V_per_m2": -6.56, "asymmetry": 0.0}, "Au": {"Vzz_1e21_V_per_m2": -9.1, "asymmetry": 0.02, "Vzz_axis": "along c (towards a neighbouring F)", "isotope": "197Au", "quadrupole_coupling_size_MHz": 120, "highest_NQR_line_MHz": 60.2}, "F": {"Vzz_1e21_V_per_m2": 19.6, "asymmetry": 0.16}}}, "structure": {"cell": {"a": 5.223, "c": 43.402}, "sites": [["Ag", "12c", 0, 0, 0.1667], ["Au", "18e", 0.3346, 0, 0.25], ["F", "36f", -0.0001, 0.3324, 0.8707]], "relaxed_in": "r²SCAN", "starting_structure": "a calculated one from the Alexandria database"}, "ground_state": {"method": "r²SCAN", "program": "dft", "energy_above_hull_meV_per_atom": 82, "magnetic_order": "none"}, "notes_on_the_results": {"notes": ["Among the atoms of Au, Vzz lies along 3 different directions.", "By Löwdin's projections in the DFT code, Au's d orbitals hold 9.43 electrons, and dxy + dx²−y² − (dxz + dyz)/2 − dz² is +0.46, with z along the axis of Vzz. These counts move charge from anions to cations, so they compare only between sites with like neighbours, and to about 0.03 electron. A positive imbalance makes Vzz more positive, but uneven p orbitals, which aren't counted, often outweigh it.", "The gradient at Au is less sure than the known error says. Those of linear gold(I) were 11 to 38% too small, and those of square-planar gold(III) up to 1.9 mm/s off, most of all where the measured one is near zero.", "At Ag and F, a coarser mesh of k-points may change the gradient by up to a quarter, or by 0.04 × 10²¹ V/m² where it is small.", "The remaining notes are on the crystal's structure and ground state.", "The ground state's Fermi level lies about 0.3 eV below a gap of about 0.6 eV, with 2 holes between them for every 22 atoms."]}, "run_times": {"this_property": ["r²SCAN single point with electric field gradients (22 atoms, 675 k-points): 67 s on 4 vCPUs (Intel Xeon).", "r²SCAN single point with electric field gradients on a coarser k-mesh as a check (22 atoms, 338 k-points): 97 s on 4 vCPUs (Intel Xeon).", "r²SCAN single point (22 atoms, 338 k-points): 22 s on 16 vCPUs (AMD EPYC).", "Together these used 17 vCPU-minutes."]}}